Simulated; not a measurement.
{"formula": "Ca6CuAg5", "space_group": "Cmmm", "property": "optical response and colour of a metal", "method": {"name": "r²SCAN", "program": "dft", "known_error": "In our tests on 21 metals, its reflectance near 633 nm missed the measured one by 4 percentage points in the median, but by 19 to 28 in copper, TiN and AuAl₂, and in an earlier test by 38 in VN."}, "notes": ["The spectrum is that of independent particles, without local fields or spin–orbit coupling. The free electrons' damping isn't calculated, but taken as 0.1 eV. The transitions between bands are smeared by 0.1 eV, and their lifetimes, which would smooth peaks and dips, are left out.", "A reflectance is a flat surface's at normal incidence, and the colour is that of its mirror reflection in daylight. They and ε are means over polarisations. The film is free-standing and has that mean ε, and the sunlight is AM1.5G. The sphere is far smaller than the wavelength, and a value for a range is a mean over photon energy. The dip is the lowest clear local minimum from 390 to 750 nm, and its place is only rough.", "r²SCAN puts the filled d bands of Ag too high, so any transitions from them begin too low, in a true metal by some tenths of an eV.", "The lowest plasmon is taken as the first energy at which ε₁ rises through zero with an ε₂ under 2, or under 5 if that zero is sharp. The strongest peak of energy loss can lie far higher. Over 8 eV ε₁ often grazes zero, so the plasmon can be many eV wide, and another zero could have counted. Its energy hasn't been tested against measurement."], "structure": {"cell": {"a": 5.176, "b": 15.522, "c": 7.334}, "sites": [["Ca", "4k", 0, 0, 0.2441], ["Ca", "8n", 0, 0.336, 0.2469], ["Cu", "2b", 0.5, 0, 0], ["Ag", "2c", 0.5, 0, 0.5], ["Ag", "4i", 0, 0.1688, 0], ["Ag", "4j", 0, 0.1681, 0.5]], "relaxed_in": "r²SCAN", "starting_structure": "a calculated one from the Alexandria database"}, "values": {"unscreened_plasma_energy_of_free_electrons_eV": 6.25, "polarisation_of_plasmon_and_onset": "none, as they are those of the mean ε", "lowest_plasmon_eV": 10.25, "interband_onset_eV": null, "reflectance_percent": {"450 nm": 47, "550 nm": 67, "633 nm": 69, "650 nm": 67}, "permittivity_at_633_nm": {"ε1": -9.9, "ε2": 9.1}, "dip_in_reflectance": {"wavelength_nm": 720, "reflectance_percent": 59}, "interband_ε2": {"0.5 eV": 2.4, "0.75 eV": 2.0, "1 eV": 3.0, "1.25 eV": 4.9, "1.5 eV": 6.6, "2 eV": 7.7, "3 eV": 4.5, "5 eV": 2.7}, "plasmonic_quality_−ε1/ε2_at_633_nm": 1.1, "colour_CIELAB": {"L*": 85, "a*": -3, "b*": 17, "C*": 17}, "sunlight_absorbed_by_an_opaque_piece_percent": 29, "daylight_through_a_10_nm_film_percent": 51, "width_of_hyperbolic_range_eV": 0.0, "absorption_of_a_small_sphere_in_water_um2_per_um3": {"400 to 700 nm": 45, "700 to 1350 nm": 7.9}, "mean_interband_ε2_from_800_to_2500_nm": 3.6}, "ground_state": {"method": "r²SCAN", "program": "dft", "energy_above_hull_meV_per_atom": 50, "magnetic_order": "none"}, "notes_on_the_results": {"notes": ["The free electrons' plasma energy is 6.25 eV (6.3 along a, 6.2 along b and 6.3 along c). The mean ε₁ first rises through zero at 4.04 eV, but with an ε₂ of 2.6 that is too damped to count as a plasmon. With such a loss a zero counts only if its width is under a fifth of its energy, and this one's width is 0.96 eV. The lowest zero that is sharp, or has little loss, is the plasmon at 10.25 eV.", "Up to 8 eV, the mean ε₂ of the transitions between bands has local peaks of 12 at 1.8 eV, 4.3 at 4.5 eV and 4.1 at 6.1 eV. It is already over 1 at 0.3 eV, the lowest energy that is looked at, so no onset is given. A clear window, in which it stays under 1 just above the plasmon, is looked for only where the plasmon lies under 5 eV.", "Between 0.5 and 5 eV, a small sphere of it in water absorbs with its most prominent peak at 3.48 eV, where its cross-section for each volume is 85 μm² per μm³ and ε is −1.7 + 3.3i. The sphere's plasmon needs ε₁ near −3.5 and a small ε₂.", "The remaining notes are on the crystal's structure and ground state.", "The crystal's relaxation began in space group P2/m with 12 atoms in the primitive cell, and ended within 0.03 Å of the higher symmetry of space group Cmmm."]}, "run_times": {"this_property": ["r²SCAN single point with independent-particle optics (12 atoms, 192 k-points, 96-point k-mesh for the optics, 201 bands, k·p interpolation between the k-points): 55 s on 16 vCPUs (AMD EPYC)."]}}